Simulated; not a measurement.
{"formula": "BaEuSn", "space_group": "Pnma", "property": "refractive index and optical absorption", "method": {"name": "r²SCAN by independent particles, moved to HSE06's gap, without excitons, local fields, phonons or spin–orbit coupling", "program": "dft", "known_error": "Our tests don't cover a spectrum that fails its checks."}, "notes": ["Optical spectrum by independent particles, in the DFT code with r²SCAN, without excitons, local fields, phonons or spin–orbit coupling. Every transition is moved up by 0.22 eV, which makes the least direct gap 0.28 eV, as in HSE06. That is also its band gap.", "The remaining notes are on the crystal's structure and ground state.", "r²SCAN puts Eu's filled 4f levels too high, which narrows the gap of a compound of divalent Eu or closes it, and its volume can be 5% too small.", "r²SCAN can choose the wrong magnetic order, or give one to a crystal that really has none."], "caution": "Some of these results are doubtful; see the notes after them.", "structure": {"cell": {"a": 8.934, "b": 5.384, "c": 9.937}, "sites": [["Ba", "4c", 0.0222, 0.25, 0.1813], ["Eu", "4c", 0.144, 0.25, 0.5755], ["Sn", "4c", 0.2697, 0.25, 0.8922]], "relaxed_in": "r²SCAN", "starting_structure": "a calculated one from the Alexandria database"}, "values": {"refractive_index_at_589_nm": null, "onset_of_direct_absorption_at_1_per_μm_eV": null}, "ground_state": {"method": "r²SCAN", "program": "dft", "energy_above_hull_meV_per_atom": 0, "magnetic_order": "antiferromagnetic"}, "notes_on_the_results": {"notes": ["The unshifted direct gap is under 0.15 eV. The dipoles grow as one over that gap, and a shift doesn't shrink them, so the absorption near the edge can be far too high. So none of the figures in these notes is given as a value.", "The transition across r²SCAN's least direct gap, at Γ, is weak: its Kane energy 2|p|²/m is 0.47 eV, as a mean over polarisations (0.00 along a, 1.4 along b and 0.00 along c). The first one at that point whose mean Kane energy is 1 eV or more lies 1.53 eV higher.", "Averaged over polarisations, absorption reaches 1 per μm (10⁴ cm⁻¹) at 0.28 eV, which is at the band gap of 0.28 eV, and 10 per μm at 0.83 eV. At 589 nm (2.10 eV) it is 49 per μm.", "Some polarisation reaches 1 per μm at 0.28 eV, and at 0.57 eV all of them do, a spread of 0.29 eV. By axis, it is first reached at 0.50 eV along a, 0.28 eV along b and 0.57 eV along c.", "Up to 7 eV, the mean ε₂, smoothed by 0.1 eV, has peaks of 5.9 at 0.4 eV, 11 at 0.9 eV and 16 at 1.8 eV.", "With the ions held, the mean permittivity is 20.00 in the static limit, for a long-wave index of 4.47 and a birefringence of 0.889. At 589 nm the mean refractive index is 3.45 (3.47 along a, 3.13 along b and 3.76 along c), with a birefringence of 0.624. That photon's energy lies above the direct gap, so the index there is the real part of a complex one, and can change fast with the wavelength. The mean index doesn't rise from 656 nm to 486, where it is 3.61 and 2.95, so it has no Abbe number.", "Sunlight (AM1.5G) offers 69.0 mA/cm² above the band gap of 0.28 eV, of which a film 500 nm thick on a mirror, with no reflection at its front, absorbs 68.5. With only the radiative loss of a perfect absorber with that gap, the film's efficiency would be 4.3%.", "The shift exceeds the gap that it corrects, so the strength of the absorption near the edge is uncertain. In a magnet one shift for all transitions is crude, and those within an ion's own shell, which colour many such crystals, are missing. r²SCAN misplaces the f levels of Eu, so the transitions from or to them are unreliable.", "The remaining notes are on the crystal's structure and ground state.", "In r²SCAN, a gap as narrow as this crystal's is often half the real one, or less."]}, "run_times": {"this_property": ["HSE06 single point with band energies, 3 runs (12 atoms, 16 k-points, bands at 4 k-points, spin-polarised): 50 to 59 s each on 16 vCPUs (AMD EPYC), summing to 2.8 min.", "HSE06 single point with band energies (12 atoms, 16 k-points, bands at 4 k-points, spin-polarised): 77 s on 32 vCPUs (Intel Xeon).", "PBEsol+U single point, 2 runs (12 atoms, 8 k-points, spin-polarised): 10 to 16 s each on 4 vCPUs (Intel Xeon).", "PBEsol+U search for the lowest filling of the orbitals (12 atoms, 8 k-points, spin-polarised, light settings): 74 s on 4 vCPUs (Intel Xeon).", "r²SCAN single point with independent-particle optics (12 atoms, 200 k-points, 100-point k-mesh for the optics, 230 bands, k·p interpolation between the k-points, spin-polarised): 1.7 min on 16 vCPUs (AMD EPYC).", "r²SCAN single point with independent-particle optics (12 atoms, 200 k-points, 1 k-point for the optics, 85 empty bands, spin-polarised): 84 s on 16 vCPUs (AMD EPYC).", "Together these used 2.4 vCPU-hours."]}}